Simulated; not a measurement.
{"formula": "Pb2O(OH)I", "space_group": "C2/m", "property": "relaxed structure and formation energy", "method": {"name": "r²SCAN+rVV10", "program": "dft", "known_error": "On molecular and organic crystals with hydrogen in our tests, none with a Hubbard U, it put 14 formation energies 0.1 eV per atom below their measured enthalpies, and made volumes 5% too small, on average. Its competing phases and elements may have used any of our builds. Put on one zero, their energies agreed within 0.13 meV per atom in nine of ten, but about one magnetic run in fifty ended in another state."}, "notes": ["DFT took every step of the relaxation. No distortion of lower symmetry was looked for, except any that an order of spins or orbitals brings, so the crystal may be unstable against one.", "The values with spin–orbit coupling rest on a further run, with no atom moved. All the others leave it out. In our tests on four compounds of Pb, formation energies lay 0.12 eV per atom below measured enthalpies on average without the coupling, and 0.03 below with it.", "The hull is built from a list of measured and predicted phases of these elements, in the same method. Most of those were relaxed by a learned potential and then loosely by DFT, which in a few left the potential's cell as it was.", "Without spin–orbit coupling, which lowers free atoms of Tl, Pb, Bi and Po, the cohesive energy is too high.", "A label such as Pb1 counts that element's sites, in the structure's order.", "The formation energy is relative to fcc Pb, O₂ molecules, H₂ molecules and solid I₂.", "Our list of phases has no other structure of this formula, so none was compared.", "The gap in r²SCAN+rVV10 is typically 20 to 30% too narrow, by our tests.", "With spin–orbit coupling a gap in r²SCAN+rVV10 is usually too narrow, so it needn't be nearer the real one than the gap without."], "caution": "Some of these results are doubtful; see the notes after them.", "structure": {"cell": {"a": 15.592, "b": 4.112, "c": 9.867, "beta": 109.09}, "sites": [["Pb", "4i", 0.1657, 0, 0.0479], ["Pb", "4i", 0.176, 0, 0.6501], ["O", "4i", 0.2429, 0, 0.3289], ["O", "4i", 0.2482, 0, 0.8898], ["H", "4i", 0.1839, 0, 0.3429], ["I", "4i", 0.0115, 0, 0.2737]], "relaxed_in": "r²SCAN+rVV10", "before_relaxation": {"source": "a calculated one from the Materials Project", "space_group": "C2/m", "cell": {"a": 15.735, "b": 4.282, "c": 9.97, "beta": 109.03}, "sites": [["Pb", "4i", 0.1663, 0, 0.0497], ["Pb", "4i", 0.1751, 0, 0.6531], ["O", "4i", 0.2476, 0, 0.3342], ["O", "4i", 0.2506, 0, 0.8921], ["H", "4i", 0.1924, 0, 0.3598], ["I", "4i", 0.0113, 0, 0.2707]]}}, "values": {"formation_energy_eV_per_atom": -1.028, "energy_above_hull_meV_per_atom": 116, "cohesive_energy_eV_per_atom": 3.64, "band_gap_eV": 2.28, "gap_is_direct": false, "least_direct_gap_eV": 2.3, "density_g_per_cm3": 6.38, "volume_Å3_per_atom": 24.91, "magnetic_order": "none", "formation_energy_with_spin_orbit_eV_per_atom": -0.935, "band_gap_with_spin_orbit_eV": 1.95, "least_direct_gap_with_spin_orbit_eV": 1.99, "dimensions_of_bonding": 1, "is_polar": false, "nearest_neighbours_Å": {"O–H": 0.97, "Pb–O": 2.26, "H–I": 2.55}, "neighbours": {"Pb1": "4 O (1 at 2.32, 2 at 2.42 and 1 at 2.64 Å) and 1 I at 3.46 Å [1 more I at 3.78 Å]", "Pb2": "3 O (1 at 2.26 and 2 at 2.39 Å) and 1 I at 3.25 Å [PbO₃I, all to one side, with angles of 81, 86, 118 and 119°; 1 more I at 3.76 Å]", "O1": "1 H at 0.97 Å and 3 Pb (2 at 2.39 and 1 at 2.64 Å)", "O2": "4 Pb (1 at 2.26, 1 at 2.32 and 2 at 2.42 Å)", "H": "1 O at 0.97 Å, facing 1 I at 2.55 Å (O–H···I 158°)", "I": "1 H at 2.55 Å (bonded to another atom) and 2 Pb at 3.25 and 3.46 Å (Pb–I–Pb 73°)"}, "shortest_distances_of_other_pairs_Å": {"Pb–Pb": 3.69}, "lowest_mixture_of_other_formulas": [{"formula": "Pb3O2(OH)I", "space_group": "Pmc2_1", "share_of_atoms": 0.667, "formation_energy_eV_per_atom": -1.182, "structure_is_by_analogy": true}, {"formula": "Pb(OH)I", "space_group": "Pnma", "share_of_atoms": 0.333, "formation_energy_eV_per_atom": -1.067, "structure_is_from": "the Materials Project"}], "energy_above_that_mixture_meV_per_atom": 116, "lower_form_from_a_second_start": {"space_group": "C2/m", "cell": {"a": 15.834, "b": 4.118, "c": 10.825, "beta": 121.2}, "sites": [["Pb", "4i", 0.1712, 0, 0.0462], ["Pb", "4i", 0.1251, 0, 0.6567], ["O", "4i", 0.2914, 0, 0.3139], ["O", "4i", 0.236, 0, 0.8953], ["H", "4i", 0.2524, 0, 0.3599], ["I", "4i", 0.0666, 0, 0.2931]]}}, "notes_on_the_results": {"notes": ["Through its 4 O and 1 I, Pb1 shares edges with 5 Pb, and corners with 2 Pb (Pb–O–Pb 116°). Through its 3 O and 1 I, Pb2 shares edges with 3 Pb, and corners with 2 Pb (Pb–O–Pb 119°).", "The strongest bonds, judged by their lengths, form chains, and the shortest contact between those is H–I at 2.55 Å. Between atoms other than H it is O–I at 3.47 Å.", "Started from a learned potential's guess instead, DFT relaxes the crystal into another form, with space group C2/m and 25.16 Å³ per atom, which is 6 meV per atom lower, and which the energy above the hull doesn't count.", "Neighbours in that form: Pb1 has 4 O (1 at 2.34, 2 at 2.42 and 1 at 2.51 Å) and 1 I at 3.65 Å [1 more I at 3.80 Å]. Pb2 has 3 O (1 at 2.25 and 2 at 2.38 Å) and 2 I at 3.35 and 3.55 Å. O1 has 1 H at 0.97 Å and 3 Pb (2 at 2.38 and 1 at 2.51 Å). O2 has 4 Pb (1 at 2.25, 1 at 2.34 and 2 at 2.42 Å). H has 1 O at 0.97 Å, and faces 1 I at 2.64 Å (O–H···I 140°). I has 1 H at 2.64 Å on another atom and 3 Pb (1 at 3.35, 1 at 3.55 and 1 at 3.65 Å). The shortest Pb–Pb distance is 3.64 Å.", "In that form the strongest bonds, judged by their lengths, form layers, and the shortest contact between those is H–I at 2.64 Å. Between atoms other than H it is O–I at 3.45 Å.", "The other values and the later notes are of the crystal, and not of that form.", "No moments survive from a start with parallel spins.", "The band gap is indirect, from the zone-boundary point k = (1, 0, 0) to the zone-boundary point k = (1, 0, −0.5). The least direct gap lies at the zone-boundary point k = (1, 0, −0.5). Here k is in the reciprocal axes of the conventional cell."]}, "run_times": {"relaxation_and_ground_state": ["r²SCAN+rVV10 single point, 3 runs (12 atoms): from 10 s (24 k-points) to 17 s (36 k-points, spin-polarised) on 4 vCPUs (AMD EPYC), summing to 42 s.", "r²SCAN+rVV10 relaxation, 6 runs (12 atoms): from 10 s (24 k-points, 7 steps) to 16 s (36 k-points, 11 steps) on 16 vCPUs (AMD EPYC), summing to 73 s.", "r²SCAN+rVV10 single point with band energies, 2 runs (12 atoms, 36 k-points): 9 s (bands at 38 k-points) and 10 s (bands at 86 k-points) on 16 vCPUs (AMD EPYC).", "r²SCAN+rVV10+SOC single point with band energies, 2 runs (12 atoms, 24 k-points): 11 s (bands at 10 k-points) and 12 s (with a search for the band edges over many further k-points) on 16 vCPUs (AMD EPYC).", "Together these used 33 vCPU-minutes."]}}